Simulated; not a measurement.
{"formula": "SrPt2Al5", "space_group": "Immm", "property": "orbital make-up of the electronic states", "method": {"name": "r²SCAN, with Löwdin's projections of the states", "program": "our DFT code", "known_error": "In our tests on 61 crystals, our DFT code and VASP agreed within 0.05 eV on a centre and 1 point on a share nine times in ten, but another choice of orbitals often changes a share by 10 to 60% of itself, and typically moves a centre by 0.1 eV, or by 0.3 for an early metal's d and 0.7 for a metal's p."}, "notes": ["Our DFT code projects the states on free atoms' orbitals, made orthogonal by Löwdin's method, and our own script averages over energy, so counts and shares are approximate.", "A shell's centre is the mean energy of the middle 80% of its filled states, over all its element's atoms, and its marks are the means around their 10% and 90% points. Its count includes its share of the bonds, so a formally empty shell has one too.", "Energies are from the Fermi level, and states are counted down to −12 eV, or −17 for Al 3p. A shell may have gaps between its marks, so its centre is a mean and needn't be a level. Weight in a distant band can pull a mark far out, and the centre too.", "Densities of states are of both spins, and are converged to about 5%, except beside narrow peaks and in dips. Those at the Fermi level are averaged over about 0.1 eV, so beside a steep edge they take in its tail.", "The rest of the states lies in shells that aren't named, such as most elements' outer s, or in no orbital, as between the atoms. Most metals' empty p shells aren't projected on, so their neighbours' counts and shares take in part of that weight.", "The empty d shell of Sr is projected on for the shares, and not for the counts.", "The d shell of Sr is wide enough to take in part of the neighbours' states, so its weight at the Fermi level can be too high.", "These states are calculated without spin–orbit coupling, which would split Pt 5d."], "structure": {"cell": {"a": 4.112, "b": 7.338, "c": 10.077}, "sites": [["Sr", "2a", 0, 0, 0], ["Pt", "4j", 0.5, 0, 0.2629], ["Al", "2d", 0.5, 0, 0.5], ["Al", "8l", 0, 0.189, 0.3419]], "relaxed_in": "r²SCAN", "starting_structure": "a calculated one, made by putting other elements into a structure from the Materials Project or the Crystallography Open Database and relaxing it with the learned potential PET-OMat"}, "values": {"filled_shells": {"Pt 5d": {"electrons_per_atom": 9.1, "centre_eV": -4.4, "lower_mark_eV": -5.8, "upper_mark_eV": -2.5}, "Al 3p": {"electrons_per_atom": 2.2, "centre_eV": -3.5, "lower_mark_eV": -7.7, "upper_mark_eV": -0.6}}, "states_at_the_fermi_level_per_eV_per_atom": 0.28, "mean_states_per_eV_per_atom_in_ranges_from_the_fermi_level": {"−1.5 to 0 eV": 0.44, "−0.3 to 0 eV": 0.34, "0 to 0.3 eV": 0.23, "0 to 1.5 eV": 0.24}, "shares_at_the_fermi_level_percent": {"Al 3p": 57, "Pt 5d": 14, "Sr 4d": 11, "the rest": 18}, "states_at_the_fermi_level_per_eV_per_atom_of_its_element": {"Sr 4d": 0.24, "Pt 5d": 0.16, "Al 3p": 0.26}}, "ground_state": {"method": "r²SCAN", "program": "our DFT code", "energy_above_hull_meV_per_atom": 15, "magnetic_order": "none"}, "notes_on_the_results": {"notes": ["Within 1.5 eV of the Fermi level the density of states, per eV and atom and averaged over about 0.1 eV, is highest (0.50) at −1.15 eV. Within 1.5 eV of the Fermi level it is lowest (0.21) at +1.20 eV."]}, "run_times": {"this_property": ["Our DFT code, r²SCAN single point with density of states, 2 runs (8 atoms, 10×10×10 k-mesh, 18×18×18 k-mesh for the density of states): 32 to 34 s each on 16 vCPUs (AMD EPYC).", "Of these, the runs added for the analysis of the shells (methods run: r²SCAN) used 8.5 vCPU-minutes.", "Of these, the runs added for the analysis of the Fermi level (methods run: r²SCAN) used 9.1 vCPU-minutes.", "A calculation may also rest on runs that weren't added for it."]}}